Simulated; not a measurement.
{"formula": "SiC6N4H8F6", "space_group": "Cmmm", "property": "electric field gradients and quadrupole couplings", "method": {"name": "r²SCAN+rVV10", "program": "dft", "known_error": "In our tests on 74 crystals, 83 quadrupole couplings of various elements lay typically 10% from the measured ones, and within 25% four times in five, though small ones can be far off."}, "notes": ["The gradients are for atoms at rest. Vzz is the tensor's principal value of largest size. A coupling is the size of eQVzz/h, for the isotope's tabulated quadrupole moment Q (Stone, IAEA, INDC(NDS)-0833, 2021). A site's number counts its element's sites in the structure's order.", "Our tests had no ²H, and no ¹⁴N in a molecule. Where water or a CH₃, NH₃ or NH₄ group turns, a measured coupling is an average, and can be far smaller.", "The remaining notes are on the crystal's structure and ground state.", "In a crystal of molecules, the gap in r²SCAN+rVV10 was typically 35 to 45% narrower than by G₀W₀ in our tests."], "structure": {"cell": {"a": 6.262, "b": 10.718, "c": 6.721}, "sites": [["Si", "2a", 0, 0, 0], ["C", "4j", 0, 0.4326, 0.5], ["C", "8n", 0, 0.3538, 0.3343], ["N", "8n", 0, 0.2366, 0.4003], ["H", "8n", 0, 0.1537, 0.3231], ["H", "8n", 0, 0.3746, 0.1775], ["F", "4g", 0.2673, 0, 0], ["F", "4i", 0, 0.1571, 0], ["F", "4k", 0, 0, 0.2586]], "relaxed_in": "r²SCAN+rVV10", "starting_structure": "a measured one from the Crystallography Open Database"}, "values": {"sites": {"Si": {"Vzz_1e21_V_per_m2": 2.68, "asymmetry": 0.29}, "C1": {"Vzz_1e21_V_per_m2": 1.07, "asymmetry": 0.2}, "C2": {"Vzz_1e21_V_per_m2": -3.1, "asymmetry": 0.38}, "N": {"Vzz_1e21_V_per_m2": 7.13, "asymmetry": 0.69, "Vzz_axis": "towards a neighbouring N", "isotope": "14N", "quadrupole_coupling_size_MHz": 3.52, "highest_NQR_line_MHz": 3.25}, "H1": {"Vzz_1e21_V_per_m2": 2.75, "asymmetry": 0.16, "isotope": "2H", "quadrupole_coupling_size_MHz": 0.19, "highest_NQR_line_MHz": 0.15}, "H2": {"Vzz_1e21_V_per_m2": 2.84, "asymmetry": 0.08, "isotope": "2H", "quadrupole_coupling_size_MHz": 0.196, "highest_NQR_line_MHz": 0.151}, "F1": {"Vzz_1e21_V_per_m2": 12.0, "asymmetry": 0.07}, "F2": {"Vzz_1e21_V_per_m2": 11.3, "asymmetry": 0.3}, "F3": {"Vzz_1e21_V_per_m2": 9.55, "asymmetry": 0.67}}}, "ground_state": {"method": "r²SCAN+rVV10", "program": "dft", "energy_above_hull_meV_per_atom": 196, "magnetic_order": "none"}, "notes_on_the_results": {"notes": ["By Löwdin's projections, N's p orbital along the axis of Vzz holds 1.05 electrons, and the two across it 1.40 each on average. These counts move charge from anions to cations, so they compare only between sites with like neighbours, and to about 0.03 electron. In our tests such counts followed large changes of a gradient, but not always those of about 10%."]}, "run_times": {"this_property": ["r²SCAN+rVV10 single point with electric field gradients (25 atoms, 180 k-points): 7 s on 16 vCPUs (AMD EPYC).", "r²SCAN+rVV10 single point (25 atoms, 180 k-points): 8 s on 16 vCPUs (Intel Xeon).", "Together these used 4.0 vCPU-minutes."]}}